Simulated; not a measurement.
{"material": "amorphous SiO₂/largely crystalline HfO₂ with an oxide layer of 50% Be and 50% In", "family": "dipole layers between amorphous silica and largely crystalline hafnia", "design": {"dopant": "Be", "codopant": "In", "share": 50}, "added_cations_1e14_per_cm2": {"Be": 3.63, "In": 3.63}, "method": "Learned potentials made this structure. NEP89 quenched the two films, and PET-MAD relaxed them, and then, with every mass set to 25 u, melted the middle of the stack at 5000 K, held it at 3200 K for 4.5 ps, cooled it to 1400 K in 9 ps and then to 100 K, and relaxed it. r²SCAN at 500 eV (PAW, Γ point, dipole correction) then relaxed it for up to 12 steps, towards 0.12 eV/Å. Atoms tagged 0 stayed where the potentials put them, and those tagged 2 moved as one body. The undoped stacks' and crystalline oxides' values were calculated beforehand in the DFT code, with the same PAW files. A threshold shift is the vacuum step of a blank, which is the same stack with a layer of HfO₂, less this stack's.", "check_against_measurements": "This method missed its check: for six elements, differences between mean shifts were 0.32 V off, where 0.25 was allowed and predicting no change gives 0.44. That supports a large change's direction, and not its size. The other quantities are unchecked. No measured shift was compared for Be. No measured shift was compared for In.", "limits": "There is no silicon channel, gate metal or fixed charge, and the layer was put at the interface by hand. The potentials have no explicit long-range electrostatics. PET-MAD's energies favour large dipoles more than r²SCAN's do, so it probably exaggerates differences between layers. The slab's free faces can set its gap. The melt's height is fixed by an assumed volume for each oxide, which the added thickness mostly repeats.", "note": "This is one small glass. Its step scatters from glass to glass by 0.6 to 1.2 V, depending on the layer, so only the mean of many is a prediction. A state's shares are as the DFT code divides it among the atoms, and another division would give other shares.", "zero_of_the_shifts": "The blank only adds HfO₂ to HfO₂, which should shift nothing, yet its vacuum step lies 0.26 ± 0.05 V from that of the stack with no layer, for an unknown cause. So the zero of these shifts is unsure by about that much, and those from the blank were mostly more negative than the measured ones. This layer's mean shift is negative from the blank and positive from the stack with no layer, so the calculation doesn't show which way it moves a threshold.", "threshold_shift_of_all_cells_V": {"mean": -0.078, "standard_error": 0.077, "cells": 125, "mean_from_the_stack_with_no_layer": 0.182}, "r2SCAN": {"vacuum_step_hafnia_less_silica_eV": -0.743, "slab_gap_eV": 2.362, "highest_filled_state_shares": {"O": 0.92, "Si": 0.0, "Hf": 0.05, "Be": 0.03, "In": 0.0}, "lowest_empty_state_shares": {"O": 0.5, "Si": 0.03, "Hf": 0.02, "Be": 0.02, "In": 0.42}, "threshold_shift_V": -0.552, "largest_force_left_eV_per_angstrom": 0.115, "dopants": {"Be": {"effective_coordination_number": 3.02, "oxygen_bond_angstrom": 1.577, "share_of_its_oxygens_on_Si": 0.3, "share_of_its_oxygens_on_Hf": 0.5}, "In": {"effective_coordination_number": 4.12, "oxygen_bond_angstrom": 2.097, "share_of_its_oxygens_on_Si": 0.5, "share_of_its_oxygens_on_Hf": 0.43}}, "Si_O_Si_bridges": 44, "oxygens_on_one_Si": 8, "O_O_bonds": 0}, "structure_from_the_learned_potentials": {"cell_angstrom": [10.5, 10.5, 28.0], "elements": "O O Si O O O O Si O O O Si O O O Si O Si Si O O O O O O O Si O Si Si O O O Si O O Si O Si O Si O O O O Si O O Si O Si O O O O Si O O Si O O Si Si O O Si Si O Si Si O O O O Hf O O O O O O O O O Hf Hf O Hf Hf O O Hf O Hf O O O Hf O Hf Hf O O O O O O Hf Hf O O O Hf Hf O O Hf O Hf O O Hf O O O Hf O O O O Hf Hf O Hf O O O Hf O O O O Hf Hf Be O O In O Be O O O O Be O Be O O In In In", "tags": "100010011000011001001011001001101010111110011001111100111000010011110011221211122212221211122112112121212221221112121211222212211112221121112121111111111111111111", "positions_angstrom": [[6.333, 9.055, 9.729], [10.329, 9.98, 5.305], [3.38, 1.358, 6.008], [6.757, 5.049, 8.202], [0.818, 9.517, 9.744], [6.169, 8.656, 5.504], [4.841, 9.188, 7.687], [3.418, 8.684, 11.707], [4.669, 5.018, 12.985], [3.032, 5.545, 5.08], [8.821, 7.913, 5.381], [7.364, 7.682, 6.048], [7.902, 3.769, 6.233], [8.24, 7.586, 10.345], [3.226, 2.232, 10.267], [0.332, 0.782, 6.123], [10.494, 8.426, 7.413], [4.183, 2.086, 9.004], [10.331, 9.633, 8.502], [9.469, 2.91, 8.229], [7.767, 4.099, 12.818], [4.723, 3.605, 8.829], [5.458, 5.616, 10.424], [5.213, 0.858, 9.321], [10.488, 4.592, 6.525], [1.016, 7.548, 5.114], [10.267, 3.482, 9.525], [3.54, 8.05, 5.742], [9.413, 3.357, 6.668], [2.864, 9.933, 14.336], [6.752, 7.872, 15.639], [0.295, 0.471, 7.726], [0.65, 2.321, 10.188], [10.304, 8.426, 5.783], [3.76, 9.568, 12.994], [1.853, 0.997, 5.687], [0.926, 9.879, 11.303], [4.082, 7.242, 11.857], [1.921, 2.217, 11.193], [8.201, 1.588, 11.67], [8.612, 0.228, 12.508], [9.912, 2.078, 5.801], [6.963, 6.157, 5.744], [6.773, 3.376, 10.413], [0.769, 4.672, 9.002], [3.625, 4.202, 5.846], [1.872, 6.428, 7.245], [1.742, 8.513, 11.831], [7.705, 8.504, 9.1], [3.8, 9.309, 10.254], [5.963, 4.416, 9.473], [9.954, 9.971, 11.915], [3.558, 1.579, 7.615], [3.666, 2.724, 5.156], [1.956, 3.318, 12.342], [4.986, 9.756, 9.21], [3.314, 0.911, 14.724], [4.324, 0.111, 5.541], [2.386, 6.914, 5.761], [5.187, 4.408, 6.213], [7.48, 7.823, 7.647], [7.935, 7.852, 11.928], [4.714, 9.126, 6.086], [2.556, 3.998, 7.069], [9.095, 7.086, 12.822], [8.005, 3.205, 11.456], [5.228, 6.109, 11.949], [9.252, 3.937, 10.699], [6.7, 4.818, 6.59], [1.29, 4.928, 7.481], [6.73, 6.756, 12.399], [8.778, 9.71, 8.939], [6.44, 5.707, 22.856], [1.19, 8.461, 21.096], [2.921, 3.365, 17.479], [1.182, 5.733, 20.904], [7.614, 9.403, 12.306], [4.534, 7.388, 17.28], [1.233, 2.157, 17.206], [4.694, 8.463, 21.084], [4.692, 0.488, 20.899], [6.44, 0.457, 22.852], [8.175, 9.527, 17.419], [2.937, 5.708, 22.85], [9.942, 9.581, 21.393], [8.188, 1.744, 22.488], [2.827, 4.577, 19.177], [8.189, 6.992, 22.486], [1.232, 0.722, 18.792], [4.681, 4.659, 17.377], [4.641, 2.148, 17.123], [4.69, 1.745, 22.482], [4.688, 3.211, 21.093], [4.75, 0.735, 18.754], [6.449, 4.592, 19.233], [9.94, 8.145, 22.92], [8.665, 6.785, 16.996], [8.286, 0.551, 18.744], [6.438, 8.148, 22.908], [4.682, 6.068, 18.794], [4.69, 6.998, 22.477], [9.968, 1.879, 19.171], [6.438, 2.898, 22.917], [2.991, 1.876, 18.962], [1.186, 3.208, 21.093], [9.937, 5.704, 22.856], [8.196, 8.458, 21.095], [9.907, 8.413, 17.531], [9.935, 4.327, 21.386], [9.936, 2.896, 22.913], [8.22, 4.189, 17.361], [10.006, 4.55, 19.222], [8.253, 5.82, 18.74], [2.936, 4.329, 21.386], [9.979, 9.81, 19.237], [2.943, 8.147, 22.907], [2.938, 8.612, 17.434], [9.943, 0.455, 22.865], [10.01, 3.156, 17.645], [2.85, 7.141, 19.036], [2.937, 2.897, 22.913], [2.943, 9.58, 21.382], [8.195, 0.482, 20.908], [4.691, 5.732, 20.9], [9.968, 7.082, 19.086], [1.188, 1.744, 22.485], [2.944, 0.456, 22.85], [6.632, 1.842, 18.623], [1.216, 9.94, 14.071], [6.422, 9.905, 19.261], [6.325, 3.454, 17.472], [6.44, 4.329, 21.387], [8.186, 3.204, 21.093], [1.187, 6.994, 22.484], [1.031, 9.898, 17.216], [1.223, 7.226, 17.044], [8.187, 5.732, 20.904], [1.2, 5.988, 18.836], [6.56, 7.064, 18.747], [2.905, 9.858, 19.164], [1.185, 0.486, 20.904], [9.803, 8.614, 15.451], [6.446, 9.58, 21.382], [6.271, 8.563, 17.347], [7.768, 6.767, 15.688], [3.026, 8.765, 15.42], [3.133, 3.675, 15.366], [0.414, 7.907, 13.897], [7.813, 5.545, 14.719], [1.233, 5.984, 16.075], [1.363, 6.11, 14.507], [1.799, 0.664, 11.687], [6.438, 3.223, 15.286], [8.804, 0.705, 14.002], [7.284, 4.146, 14.375], [9.069, 1.494, 16.852], [8.048, 5.815, 13.234], [4.692, 9.917, 17.266], [1.118, 4.746, 17.069], [4.66, 2.296, 14.989], [2.707, 4.694, 13.646], [10.114, 0.205, 15.476]]}, "structure_after_r2SCAN": {"cell_angstrom": [10.5, 10.5, 28.0], "elements": "O O Si O O O O Si O O O Si O O O Si O Si Si O O O O O O O Si O Si Si O O O Si O O Si O Si O Si O O O O Si O O Si O Si O O O O Si O O Si O O Si Si O O Si Si O Si Si O O O O Hf O O O O O O O O O Hf Hf O Hf Hf O O Hf O Hf O O O Hf O Hf Hf O O O O O O Hf Hf O O O Hf Hf O O Hf O Hf O O Hf O O O Hf O O O O Hf Hf O Hf O O O Hf O O O O Hf Hf Be O O In O Be O O O O Be O Be O O In In In", "tags": "100010011000011001001011001001101010111110011001111100111000010011110011221211122212221211122112112121212221221112121211222212211112221121112121111111111111111111", "positions_angstrom": [[6.36, 9.036, 9.734], [10.329, 9.98, 5.305], [3.38, 1.358, 6.008], [6.757, 5.049, 8.202], [0.868, 9.457, 9.693], [6.169, 8.656, 5.504], [4.841, 9.188, 7.687], [3.495, 8.586, 11.634], [4.749, 4.908, 12.95], [3.032, 5.545, 5.08], [8.821, 7.913, 5.381], [7.364, 7.682, 6.048], [7.902, 3.769, 6.233], [8.252, 7.51, 10.318], [3.325, 2.141, 10.31], [0.332, 0.782, 6.123], [10.494, 8.426, 7.413], [4.22, 2.064, 8.996], [10.331, 9.633, 8.502], [9.469, 2.91, 8.229], [7.803, 3.962, 12.73], [4.723, 3.605, 8.829], [5.56, 5.534, 10.436], [5.278, 0.848, 9.265], [10.488, 4.592, 6.525], [1.016, 7.548, 5.114], [10.334, 3.416, 9.503], [3.54, 8.05, 5.742], [9.413, 3.357, 6.668], [3.008, 9.708, 14.289], [7.008, 7.661, 15.505], [0.295, 0.471, 7.726], [0.754, 2.232, 10.065], [10.304, 8.426, 5.783], [3.875, 9.473, 12.901], [1.853, 0.997, 5.687], [0.99, 9.767, 11.261], [4.159, 7.149, 11.784], [1.96, 2.113, 11.15], [8.237, 1.445, 11.629], [8.693, 0.091, 12.469], [9.912, 2.078, 5.801], [6.963, 6.157, 5.744], [6.858, 3.264, 10.311], [0.792, 4.649, 9.002], [3.625, 4.202, 5.846], [1.872, 6.428, 7.245], [1.826, 8.403, 11.749], [7.723, 8.472, 9.111], [3.837, 9.273, 10.205], [6.011, 4.353, 9.461], [10.006, 9.813, 11.844], [3.558, 1.579, 7.615], [3.666, 2.724, 5.156], [1.927, 3.207, 12.3], [5.029, 9.745, 9.197], [3.476, 0.645, 14.785], [4.324, 0.111, 5.541], [2.386, 6.914, 5.761], [5.187, 4.408, 6.213], [7.48, 7.823, 7.647], [7.997, 7.731, 11.923], [4.714, 9.126, 6.086], [2.556, 3.998, 7.069], [9.18, 6.925, 12.741], [8.06, 3.061, 11.391], [5.3, 6.022, 11.948], [9.346, 3.8, 10.715], [6.7, 4.818, 6.59], [1.29, 4.928, 7.481], [6.793, 6.653, 12.402], [8.79, 9.689, 8.969], [6.705, 5.413, 22.733], [1.455, 8.167, 20.973], [3.169, 3.081, 17.376], [1.447, 5.439, 20.781], [7.674, 9.279, 12.315], [4.788, 7.107, 17.153], [1.474, 1.888, 17.112], [4.959, 8.169, 20.961], [4.958, 0.194, 20.776], [6.706, 0.163, 22.729], [8.425, 9.258, 17.322], [3.203, 5.414, 22.727], [10.208, 9.287, 21.27], [8.454, 1.45, 22.366], [3.075, 4.292, 19.056], [8.454, 6.698, 22.363], [1.487, 0.442, 18.677], [4.942, 4.374, 17.264], [4.897, 1.872, 17.01], [4.955, 1.451, 22.36], [4.954, 2.917, 20.97], [5.002, 0.44, 18.627], [6.712, 4.3, 19.112], [10.205, 7.851, 22.798], [8.902, 6.527, 16.901], [8.531, 0.278, 18.64], [6.703, 7.854, 22.785], [4.938, 5.785, 18.672], [4.955, 6.704, 22.354], [10.215, 1.594, 19.07], [6.703, 2.604, 22.794], [3.251, 1.59, 18.845], [1.451, 2.914, 20.97], [10.202, 5.41, 22.733], [8.461, 8.164, 20.972], [10.156, 8.145, 17.446], [10.2, 4.033, 21.263], [10.202, 2.602, 22.79], [8.474, 3.913, 17.24], [10.264, 4.263, 19.107], [8.504, 5.533, 18.627], [3.202, 4.035, 21.263], [10.242, 9.525, 19.118], [3.208, 7.853, 22.784], [3.195, 8.322, 17.311], [10.208, 0.161, 22.742], [10.256, 2.88, 17.548], [3.103, 6.859, 18.905], [3.203, 2.603, 22.79], [3.208, 9.286, 21.259], [8.461, 0.188, 20.785], [4.956, 5.438, 20.777], [10.22, 6.799, 18.989], [1.453, 1.45, 22.362], [3.21, 0.162, 22.727], [6.884, 1.552, 18.505], [1.365, 9.731, 14.001], [6.666, 9.615, 19.134], [6.586, 3.168, 17.359], [6.705, 4.035, 21.264], [8.452, 2.91, 20.97], [1.452, 6.7, 22.362], [1.27, 9.633, 17.094], [1.446, 6.964, 16.939], [8.452, 5.438, 20.781], [1.45, 5.71, 18.727], [6.811, 6.772, 18.624], [3.165, 9.571, 19.034], [1.451, 0.192, 20.781], [9.98, 8.373, 15.36], [6.712, 9.286, 21.259], [6.521, 8.285, 17.233], [8.019, 6.556, 15.598], [3.194, 8.46, 15.275], [3.344, 3.415, 15.266], [0.577, 7.68, 13.816], [8.016, 5.331, 14.651], [1.387, 5.731, 15.982], [1.466, 5.866, 14.423], [1.821, 0.573, 11.654], [6.649, 2.971, 15.172], [8.988, 0.57, 13.942], [7.439, 3.956, 14.302], [9.284, 1.231, 16.766], [8.159, 5.653, 13.171], [4.937, 9.636, 17.126], [1.341, 4.478, 16.946], [4.858, 2.037, 14.89], [2.827, 4.478, 13.61], [10.288, -0.04, 15.397]]}, "run_times": ["melt and quench of 2 cells with the learned potential PET-MAD, 64 runs (162 atoms): 2,107 to 5,176 s each on 4 vCPUs (AMD EPYC, Intel Xeon).", "r²SCAN relaxation, 128 runs (162 atoms): 114 to 849 s each on 16 vCPUs (AMD EPYC, Intel Xeon).", "HSE06 single point, 4 runs (162 atoms): 663 to 802 s each on 16 vCPUs (Intel Xeon)."]}